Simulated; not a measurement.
{"formula": "Sr7Zr(BO3)6", "space_group": "R-3", "property": "orbital make-up of the electronic states", "method": {"name": "r²SCAN, with Löwdin's projections of the states", "program": "our DFT code", "known_error": "In our tests on 61 crystals, our DFT code and VASP agreed within 0.05 eV on a centre and 1 point on a share nine times in ten, but another choice of orbitals often changes a share by 10 to 60% of itself, and typically moves a centre by 0.1 eV, or by 0.3 for an early metal's d and 0.7 for a metal's p."}, "notes": ["Our DFT code projects the states on free atoms' orbitals, made orthogonal by Löwdin's method, and our own script averages over energy, so counts and shares are approximate.", "A shell's centre is the mean energy of the middle 80% of its filled states, over all its element's atoms, and its marks are the means around their 10% and 90% points. Its count includes its share of the bonds, so a formally empty shell has one too.", "What a shell has below the lowest energy that is counted, as in the 2s bands of N, O and F, is left out, so its count can be short.", "Energies are from the valence-band top, and states are counted down to −12 eV. A shell may have gaps between its marks, so its centre is a mean and needn't be a level. Weight in a distant band can pull a mark far out, and the centre too.", "The shares of the highest filled and the lowest empty state are means over any states that are degenerate with them. Those within 0.3 eV can differ, since a flatter band nearby can outweigh that state.", "The rest of the states lies in shells that aren't named, such as most elements' outer s, or in no orbital, as between the atoms. Most metals' empty p shells aren't projected on, so their neighbours' counts and shares take in part of that weight.", "The empty d shell of Sr is projected on for the shares, and not for the counts.", "The d shell of Sr is wide enough to take in part of the neighbours' states, so its weight in the filled states can be too high.", "The remaining notes are on the crystal's structure and ground state.", "The gap in r²SCAN is typically 20 to 30% too narrow, by our tests."], "structure": {"cell": {"a": 12.512, "c": 9.447}, "sites": [["Sr", "3a", 0, 0, 0], ["Sr", "18f", 0.0415, 0.4619, 0.3178], ["Zr", "3b", 0, 0, 0.5], ["B", "18f", 0.055, 0.1997, 0.2426], ["O", "18f", 0.0093, 0.744, 0.7973], ["O", "18f", 0.0424, 0.1576, 0.3837], ["O", "18f", 0.0501, 0.8678, 0.1564]], "relaxed_in": "r²SCAN", "starting_structure": "a calculated one from the Materials Cloud three-dimensional crystals database, as copied in the data set Massive Atomic Diversity"}, "values": {"filled_shells": {"Zr 4d": {"electrons_per_atom": 1.8, "centre_eV": -4.01, "lower_mark_eV": -6.2, "upper_mark_eV": -1.6}, "B 2p": {"electrons_per_atom": 1.1, "centre_eV": -3.97, "lower_mark_eV": -4.9, "upper_mark_eV": -2.8}, "O 2p": {"electrons_per_atom": 5.1, "centre_eV": -2.34, "lower_mark_eV": -5.0, "upper_mark_eV": -0.4}}, "shares_within_0.3_eV_of_the_valence_band_top_percent": {"O 2p": 94, "Sr 4d": 3, "the rest": 2}, "shares_within_0.3_eV_of_the_conduction_band_bottom_percent": {"Zr 4d": 72, "O 2p": 12, "Sr 4d": 5, "B 2p": 3, "the rest": 7}, "shares_of_the_highest_filled_state_percent": {"O 2p": 96, "Sr 4d": 2, "the rest": 2}, "shares_of_the_lowest_empty_state_percent": {"Zr 4d": 58, "O 2p": 7, "Sr 4d": 4, "B 2p": 1, "the rest": 30}}, "ground_state": {"method": "r²SCAN", "program": "our DFT code", "energy_above_hull_meV_per_atom": 0, "magnetic_order": "none"}, "run_times": {"this_property": ["Our DFT code, r²SCAN single point with density of states, 2 runs (32 atoms, 4×4×4 k-mesh, 8×8×8 k-mesh for the density of states): 31 to 40 s each on 16 vCPUs (AMD EPYC).", "Of these, the runs added for the analysis of the shells used 8.3 vCPU-minutes.", "Of these, the runs added for the analysis of the band edges used 11 vCPU-minutes."]}}